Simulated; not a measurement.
{"formula": "Cs3LiMn2Br9", "space_group": "P-3m1", "property": "magnetocrystalline anisotropy and orbital moments", "method": {"name": "r²SCAN with spin–orbit coupling, by second variation with a local stand-in for r²SCAN's exchange–correlation kernel in the spins' response", "program": "dft", "known_error": "On 20 ferromagnetic metals in our tests, given their measured structures and orders, it had the measured easy direction for 15 and the anisotropy constant within a factor of two for 10, but another order can reverse its sign."}, "notes": ["The finest k-mesh has 800 points, with 242 empty bands and a smearing of 0.1 eV.", "An element's sites are numbered as they come in the structure.", "The remaining notes are on the crystal's structure and ground state.", "r²SCAN+U+rVV10 can choose the wrong magnetic order, or give one to a crystal that really has none."], "caution": "The crystal's structure or ground state is in some doubt; see the notes after the results.", "values": {"anisotropy_constant_MJ_per_m3": null}, "structure": {"cell": {"a": 7.518, "c": 9.247}, "sites": [["Cs", "1a", 0, 0, 0], ["Cs", "2d", "1/3", "2/3", 0.339], ["Li", "1b", 0, 0, 0.5], ["Mn", "2d", "1/3", "2/3", 0.8262], ["Br", "3e", 0.5, 0, 0], ["Br", "6i", 0.1685, 0.8315, 0.6733]], "relaxed_in": "r²SCAN+U+rVV10 (U = 1.7 eV on Mn)", "starting_structure": "a calculated one from the Alexandria database"}, "ground_state": {"method": "r²SCAN+U+rVV10", "program": "dft", "energy_above_hull_meV_per_atom": 19, "magnetic_order": "ferromagnetic"}, "notes_on_the_results": {"notes": ["None of the figures below is given as a value, since it is an oxide or a halide that comes out as a metal, which is often false and then spoils the anisotropy.", "Spin–orbit coupling is added to the collinear state by second variation. In r²SCAN the spin moments within atomic spheres are Mn 4.21 μB. This calculation leaves out the U, so its moments and gap differ from the ground state's. The net spin moment gives μ₀M = 0.23 T.", "The easy axis comes out as c. Spins at right angles to it, along a, cost 0.044 meV per magnetic atom more, so K = 0.0310 MJ/m³, to within about 0.0129 from the k-points and their smearing.", "Orbital moments within atomic spheres, in second variation, with the spins along c and then along a, and positive where parallel to the atom's spin: Mn 0.018 and 0.017; Br1 0.006 and 0.006 μB.", "The remaining notes are on the crystal's structure and ground state.", "The Mn ions lie on a symmetry axis and, by a rough count from the net moment, may have their d level partly filled, and no run started from a Jahn–Teller distortion that alternates from ion to ion. So r²SCAN+U+rVV10 could have missed a gap that needs such a distortion, or an order of the orbitals or charges.", "The ground state's Fermi level lies about 0.3 eV below a gap of about 3.0 eV, with 1 hole between them for every 15 atoms.", "The crystal comes out as a metal with its U, which suits insulators: a U favours moments, and an order of charges or orbitals that would open a gap can be missed."]}, "run_times": {"this_property": ["r²SCAN single point with force-theorem magnetic anisotropy, 2 runs (15 atoms, 100 k-points, spin-polarised): 54 s and 6.9 min (800-point k-mesh for the non-self-consistent bands) on 16 vCPUs (Intel Xeon).", "pymatgen, Ewald sums of magnetic dipoles: 2 s on 4 vCPUs (AMD EPYC).", "Together these used 2.1 vCPU-hours."]}}